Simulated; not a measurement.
{"formula": "Na2PdSnF8", "space_group": "P-1", "property": "spin–orbit splittings at the band edges", "method": {"name": "r²SCAN with spin–orbit coupling", "program": "dft", "known_error": "In our tests on 11 semiconductors with no atom heavier than tellurium, r²SCAN's split-off energies were typically 5% under the measured ones (in Carrier and Wei, arXiv:cond-mat/0403409), while its gaps are usually too narrow, and its spin splittings have had only one test against measurement (Sakano et al., arXiv:1205.3005)."}, "notes": ["The bands, and so the gap, were made self-consistent with spin–orbit coupling, with no atom moved.", "The crystal has an inversion, which with time reversal keeps every level twofold, so no band's spins are split.", "Coordinates of k are in the reciprocal axes of the conventional cell.", "The remaining notes are on the crystal's structure and ground state.", "In our tests on compounds of Rh, Ir, Pd, Pt or Au with oxygen or a halogen, the gap in r²SCAN was typically 30 to 50% narrower than HSE06's, which may itself be too wide."], "structure": {"cell": {"a": 4.934, "b": 4.993, "c": 6.989, "alpha": 85.09, "beta": 86.94, "gamma": 85.91}, "sites": [["Na", "2i", 0.4743, 0.4857, 0.7554], ["Pd", "1a", 0, 0, 0], ["Sn", "1b", 0, 0, 0.5], ["F", "2i", 0.1353, 0.1607, 0.7341], ["F", "2i", 0.1603, 0.2721, 0.3235], ["F", "2i", 0.3028, 0.7285, 0.9962], ["F", "2i", 0.3311, 0.7601, 0.4867]], "relaxed_in": "r²SCAN", "starting_structure": "a calculated one from the Alexandria database"}, "values": {"r²SCAN_gap_without_the_coupling_eV": 1.69, "r²SCAN_gap_with_the_coupling_eV": 1.64, "valence_top_at": "zone-boundary point k = (0.5, 0, 0)", "conduction_bottom_at": "zone-boundary point k = (0.5, 0.5, 0)", "valence_spin_splitting_meV": 0, "valence_spin_splitting_coefficient_α_eV_Å": 0, "conduction_spin_splitting_meV": 0, "conduction_spin_splitting_coefficient_α_eV_Å": 0}, "ground_state": {"method": "r²SCAN", "program": "dft", "energy_above_hull_meV_per_atom": 57, "magnetic_order": "none"}, "notes_on_the_results": {"notes": ["Without the coupling, neither edge is a threefold level that lies clear of the other bands, so no split-off energy is given."]}, "run_times": {"this_property": ["r²SCAN+SOC single point with band energies (12 atoms, 60 k-points, with a search for the band edges over many further k-points): 13 s on 16 vCPUs (Intel Xeon)."]}}